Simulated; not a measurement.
{"formula": "Eu3Ga2", "space_group": "C2/c", "property": "Bader charges", "method": {"name": "r²SCAN, with Bader's analysis of the density", "program": "our DFT code", "known_error": "In our tests on over 100 crystals, our DFT code's and VASP's mean charges of an element differed by 0.01 e in the median, and by about 0.3 e at most, in perchlorates, where our DFT code's match a calculation with all the electrons."}, "notes": ["A Bader charge is not an oxidation state: in a salt it's usually smaller, and in an alloy it also counts how the atoms share the space.", "Our own script averages the atoms' charges, and gives any maximum of the density on a bond between two like atoms of a non-metal or metalloid to those atoms.", "Electrons between the atoms, as in an electride, count as an atom's unless the density has a maximum there.", "The remaining notes are on the crystal's structure and ground state.", "r²SCAN puts Eu's filled 4f levels too high, which narrows the gap of a compound of divalent Eu or closes it, and its volume can be 5% too small.", "r²SCAN can choose the wrong magnetic order in a metal."], "caution": "The crystal's structure or ground state is in some doubt; see the notes after the results.", "structure": {"cell": {"a": 8.487, "b": 8.438, "c": 8.414, "beta": 109.12}, "sites": [["Eu", "4e", 0, 0.1713, 0.25], ["Eu", "8f", 0.1981, 0.4619, 0.9656], ["Ga", "8f", 0.0944, 0.2062, 0.6607]], "relaxed_in": "r²SCAN", "starting_structure": "a measured one from the Crystallography Open Database"}, "values": {"mean_charges_e": {"Eu": 1.01, "Ga": -1.51}, "mean_basin_volumes_Å3": {"Eu": 24.7, "Ga": 34.1}}, "ground_state": {"method": "r²SCAN", "program": "our DFT code", "energy_above_hull_meV_per_atom": 0, "magnetic_order": "antiferromagnetic"}, "notes_on_the_results": {"notes": ["The remaining notes are on the crystal's structure and ground state.", "Its volume ends 6% smaller than in the measured structure from which it began, which is beyond the usual error.", "Learned potentials relaxed some other structures of this formula and put them higher, and DFT didn't calculate them, so one may still be lower.", "In its magnetic order, a distortion strains the crystal by up to 0.5% and shifts atoms by up to 0.02 Å, which is averaged out in the structure that is given."]}, "run_times": {"this_property": ["Our DFT code, r²SCAN single point with Bader charges (20 atoms, 144 k-points, spin-polarised): 2.2 min on 16 vCPUs (AMD EPYC)."]}}